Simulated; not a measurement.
{"formula": "SmCoIn5", "space_group": "P4/mmm", "property": "surface energy and work function", "of": {"face": "(1 0 0)", "termination": "half a plane of In, with SmCoIn2 at 2.28 Å beneath it as cut"}, "method": {"name": "r²SCAN on a slab", "program": "our DFT code", "known_error": "In our r²SCAN tests, work functions were 0.2 eV too low on average and up to 0.7 (37 faces of 16 crystals), and five elements' mean surface energies within 21% of measurement; compounds' are untested."}, "notes": ["The slab has no spin, so any moment that Co would take up at the face is left out.", "The surface stress is rough: in our test on one face of a metal, it went from 0.8 to 1.9 N/m with the mesh and the thickness.", "The cut leaves half of one plane on each side, and a face that ends in a whole plane can have very different values.", "The cut breaks 20.4 In–In (2.86 to 3.26 Å), 11.7 Sm–In (3.23 to 3.26 Å) and 5.8 Co–In (2.69 Å) bonds per nm², for the two new faces together.", "The slab is bare and stoichiometric. A learned potential (PET-OMat) chose its cut and starting positions, from which r²SCAN relaxed it. A reconstruction may have been missed, and no other thickness was tried.", "The remaining notes are on the crystal's structure and ground state.", "Sm is calculated as trivalent, with its 4f electrons held in the core, so their moment and levels are left out. Its PAW file is pslibrary's, regenerated with an added f projector that was set by agreement with VASP.", "r²SCAN puts the magnetic metals Cr, Fe and Co too low in energy beside many of their compounds, so one that has been made can seem unstable, most of all where that element is among its competing phases."], "structure": {"cell": {"a": 4.564, "c": 7.507}, "sites": [["Sm", "1a", 0, 0, 0], ["Co", "1b", 0, 0, 0.5], ["In", "1c", 0.5, 0.5, 0], ["In", "4i", 0, 0.5, 0.3096]], "relaxed_in": "r²SCAN", "starting_structure": "a calculated one from the Open Quantum Materials Database", "slab": {"atoms": 42, "thickness_A": 13.7, "surface_cell": {"a": 4.56, "b": 15.01, "gamma": 90.0}}}, "values": {"surface_energy_J_per_m2": 1.05, "work_function_eV": 4.14, "tensile_surface_stress_averaged_over_directions_N_per_m": 1.7, "outer_atoms_move_out_from_slab_middle_A": {"In": {"least": -0.07, "greatest": 0.06}}}, "ground_state": {"method": "r²SCAN", "program": "our DFT code", "energy_above_hull_meV_per_atom": 1, "magnetic_order_without_4f_moments": "none"}, "notes_on_the_results": {"notes": ["Another cut of this face gives 0.99 J/m², as the mean of its two sides."]}, "run_times": {"this_property": ["The learned potential PET-OMat, first guess at the structure, which DFT may not use (7 atoms): 12 s on 4 vCPUs (AMD EPYC).", "The learned potential PET-OMat, screening and relaxations of candidate slabs, 3 runs (at most 112 atoms): from 28 s (1 face) to 3.7 min (13 faces) on 16 vCPUs, summing to 4.7 min.", "Our DFT code, r²SCAN relaxation in a fixed cell, 4 runs (cell with vacuum): from 12 s (14 atoms, 64 k-points, 4 steps) to 71 s (21 atoms, 40 k-points, 6 steps) on 16 vCPUs, summing to 3.1 min.", "Our DFT code, r²SCAN single point, 4 runs: from 20 s (14 atoms, 720 k-points) to 1.7 min (42 atoms, 48 k-points, cell with vacuum) on 16 vCPUs, summing to 4.5 min.", "Our DFT code, r²SCAN single point, 4 runs: from 35 s (7 atoms, 1,296 k-points) to 94 s (7 atoms, 1,458 k-points) on 4 vCPUs (Intel Xeon), summing to 4.6 min.", "Together these used 3.6 vCPU-hours.", "These runs were for 4 cuts of its faces together."]}}